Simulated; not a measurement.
{"formula": "TiS", "space_group": "P6_3/mmc", "property": "electron–phonon coupling and superconductivity", "method": {"name": "Harmonic phonons and their coupling to the electrons by linear response in r²SCAN, without spin–orbit coupling, and then the isotropic Eliashberg equations, with an assumed μ* of 0.13, the conventional value (arXiv:cond-mat/9604124), which we take at the phonons' root mean square energy", "program": "dft", "known_error": "In our tests on 39 superconductors it gave 0.3 to 5.5 times the measured transition temperature, and typically 1.3 times, on 20 its λ was typically 1.5 times the value inferred from experiment, and a few metals that hardly superconduct, or don't, got transitions of up to 12 K."}, "notes": ["The mesh of phonons stands for a supercell 13 Å wide. The electrons' smearing of 0.4 eV, with which the phonons were calculated, can hide a weak charge-density wave. For the sums over the Fermi surface, the phonons and their coupling were interpolated onto a much denser mesh.", "Our own script gets the gap at 0 K, which is Δ and not 2Δ, from the isotropic transition by Mitrović's fit, the coherence length from that gap, and the penetration depth from λ and the plasma energy, as means over directions for a crystal without defects.", "The remaining notes are on the crystal's structure and ground state.", "A real form can lie above another if it is made at high pressure or temperature. DFT can also misrank two forms, as r²SCAN puts rutile above anatase, and hcp Co above bcc."], "caution": "Some of these results are doubtful; see the notes after them.", "values": {"electron_phonon_coupling_lambda": 0.56, "lambda_by_the_element_that_moves": {"Ti": 0.35, "S": 0.21}, "three_lowest_branches_share_of_lambda_percent": 59, "most_strongly_coupled_share_of_the_zone_that_gives_half_of_lambda_percent": 27, "superconducting_temperature_K": 2.7, "superconducting_temperature_at_other_mu_star_K": {"0.10": 4.2, "0.16": 1.6}, "superconducting_temperature_anisotropic_K": 3.2, "superconducting_temperature_by_mcmillans_formula_K": 3.1, "superconducting_temperature_by_allen_and_dynes_formula_K": 3.2, "superconducting_gap_meV": 0.42, "gap_spread_percent": 66, "london_penetration_depth_nm": 73, "coherence_length_nm": 88, "sommerfeld_coefficient_with_phonon_enhancement_mJ_per_K2_per_mol_of_formula_units": 6.3, "states_of_both_spins_at_fermi_level_per_eV_per_atom": 0.86, "plasma_energy_eV": 3.4, "root_mean_square_fermi_speed_1e6_m_per_s": 0.27, "coupling_weighted_logarithmic_mean_phonon_energy_meV": 21, "coupling_weighted_root_mean_square_phonon_energy_meV": 26, "lambda_times_mean_square_phonon_energy_meV2": 390, "phonon_energy_below_which_half_of_lambda_lies_meV": 20, "highest_phonon_energy_meV": 47}, "structure": {"cell": {"a": 3.266, "c": 6.418}, "sites": [["Ti", "2a", 0, 0, 0], ["S", "2c", "1/3", "2/3", 0.25]], "relaxed_in": "r²SCAN", "starting_structure": "a measured one from the Crystallography Open Database"}, "ground_state": {"method": "r²SCAN", "program": "dft", "energy_above_hull_meV_per_atom": 65, "magnetic_order": "none"}, "notes_on_the_results": {"notes": ["The density of states is averaged over much less than 0.1 eV, and a mean over that range differs from it.", "The anisotropic transition temperature is from equations that let the gap vary over the Fermi surface, and follow the density of states away from the Fermi level. At a quarter of that temperature, the middle 90% of the states at the Fermi level have gaps of 0.26 to 0.57 meV, a spread of 66% of their mean.", "With an eighth of the points on the mesh for the Fermi surface, λ comes out 3% higher, and the transition 0.4 K higher. The full mesh's density of states is within 3% of the converged one. The phonons' own mesh wasn't refined.", "The Fermi level lies on a narrow peak, where the density of states is 44% above its mean over about 0.2 eV either way. The smeared phonons don't feel that peak, and scattering would wash it out, so λ may be too high. Spin fluctuations are left out, and if they are strong here they would lower the transition, or remove it.", "The remaining notes are on the crystal's structure and ground state.", "The crystal lies 65 meV per atom above another structure of this formula, one from the Materials Project in space group P-6m2."]}, "run_times": {"this_property": ["r²SCAN single point (4 atoms, 196 k-points): 5 s on 4 vCPUs (AMD EPYC).", "r²SCAN relaxation (4 atoms, 864 k-points, 4 steps): 9 s on 4 vCPUs (AMD EPYC).", "r²SCAN relaxation (4 atoms, 4,400 k-points, 4 steps): 7 s on 16 vCPUs (AMD EPYC).", "r²SCAN DFPT electron–phonon coupling with its ground state, Boltzmann resistivity and Eliashberg equations (4 atoms, 864 k-points, 32-point q-mesh, 16,384-point fine k- and q-mesh): 18 min on 16 vCPUs (AMD EPYC).", "Together these used 4.8 vCPU-hours."]}}